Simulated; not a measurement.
{"material": "amorphous Si₄₆B₃₇Ca₁₇ oxide", "family": "silicate glasses and oxynitrides", "design": {"base": "Si", "second": "Ca", "second_percent": 17, "third": "B", "third_percent": 37, "fourth": null, "fourth_percent": 0, "nitrogen": 0}, "nominal_atomic_percent": {"B": 13.99, "Ca": 6.43, "O": 62.19, "Si": 17.39}, "method": "One cell of this glass, which learned potentials quenched from the melt and DFT then relaxed. One cell's values scatter about the glass's. Springs kept the hot anions from pairing. So fast a quench leaves more disorder than a real glass has, and the composition may really crystallise or unmix. VASP then calculated the cells in r²SCAN+rVV10 at one k-point, without spin. A cell counts as relaxed if no force is over 0.15 eV/Å. A learned potential proposes how the ions follow a strain or a field, and directions in which it slides are pinned. That can leave one cell's modulus a fifth too high. The moduli are Voigt's averages, an upper bound. Neighbours are counted within 1.32 times the cation's usual distance to its three nearest anions, and their means are over the cations. The mean bond length averages each kind of bond's median. The formation energy is from the elements' crystals and molecules, whose runs had their own cutoff and k-meshes, with no correction. The electrons' responses are plain r²SCAN's. The spectrum is of independent electrons on a finer mesh, with the empty bands raised by HSE06's shift. Tauc's line is fitted where α is 30,000 to 200,000 per cm, and no gap is given where it ends well below the cells' lowest transitions. The index is at 633 nm, from ε∞ in a finite field, with that spectrum's dispersion.", "check_against_measurements": {"summary": "Against measurements on dense films and bulk glasses of oxides and oxynitrides, this method's mean error, and its root-mean-square error in a change, were: density 1% low and 5% (45 cases); Young's modulus 18% low and 21% (29 cases); index 1% high and 3% (34 cases); dielectric constant κ 3% low and 37% (76 cases); Tauc gap 13% low and 23% (31 cases, and 1 with no value). Over amorphous materials of all sorts, they were 1% high and 2% for 50 bond lengths, and 1% high and 13% for 53 coordination numbers. No formation energy or thermal conductivity was compared.", "properties": {"density": {"bar": "met", "least_change_taken_as_resolved": "12%"}, "Young's modulus": {"bar": "missed, with an error in a change of 21% (23% among films), against a bar of 11% and 64% for predicting no change", "least_change_taken_as_resolved": "26%"}, "refractive index": {"bar": "missed, with an error in a change of 4.1% among films, against a bar of 3.5% and 19% for predicting no change", "least_change_taken_as_resolved": "7%"}, "dielectric constant κ": {"bar": "missed, with an error in a change of 37% (45% among films), against a bar of 15% and 90% for predicting no change", "least_change_taken_as_resolved": "57%"}, "Tauc gap": {"bar": "missed, with an error in a change of 23%, against a bar of 9% and 39% for predicting no change", "least_change_taken_as_resolved": "26%"}, "mean bond length": {"bar": "missed, with an error in a change of 2.7% among films, against a bar of 2% and 22% for predicting no change", "least_change_taken_as_resolved": "4%"}, "mean coordination number": {"bar": "missed, with an error in a change of 13% (15% among films), against a bar of 10% and 69% for predicting no change", "least_change_taken_as_resolved": "17%"}}}, "atoms_in_the_cell": {"B": 14, "Ca": 7, "O": 62, "Si": 17}, "density_g_per_cm3": 2.426, "youngs_modulus_gpa": 52.589, "mean_coordination": 4.105, "mean_bond_length_angstrom": 1.784, "formation_energy_ev_per_atom": -2.89, "static_dielectric_constant": 5.622, "refractive_index": 1.547, "tauc_gap_ev": 7.133, "bulk_modulus_gpa": 29.48, "shear_modulus_gpa": 21.863, "electronic_dielectric_constant": 2.363, "hse06_gap_between_levels_at_gamma_ev": 6.115, "failures": [], "structure_from_the_learned_potential": {"cubic_cell_side_angstrom": 10.985, "positions_angstrom": {"B": [[4.665, 1.38, 9.394], [1.31, 6.449, 5.324], [8.99, 6.378, 7.596], [6.531, 9.71, 8.745], [10.742, 10.557, 6.283], [2.684, 0.175, 8.724], [6.168, 0.735, 7.426], [0.668, 8.066, 0.76], [5.378, 7.596, 8.022], [7.977, 7.686, 5.804], [3.963, 8.602, 0.127], [4.665, 7.633, 2.15], [7.667, 5.771, 4.562], [5.272, 9.97, 1.773]], "Ca": [[7.978, 10.935, 4.937], [6.421, 4.95, 9.072], [3.127, 5.098, 0.53], [10.745, 1.137, 3.736], [5.226, 8.599, 4.815], [1.407, 8.983, 3.809], [4.419, 2.601, 6.213]], "O": [[0.546, 7.587, 5.607], [6.351, 5.973, 4.945], [9.745, 9.959, 3.423], [1.175, 5.346, 6.079], [1.927, 0.185, 3.062], [8.817, 9.598, 0.869], [7.391, 3.28, 10.546], [5.56, 4.457, 7.102], [4.948, 7.103, 6.73], [3.286, 8.465, 9.925], [5.237, 1.557, 8.149], [2.156, 6.629, 4.29], [1.642, 10.446, 9.263], [8.109, 3.277, 6.08], [8.646, 5.068, 7.925], [9.911, 0.501, 5.883], [5.486, 6.84, 9.079], [5.686, 8.955, 7.974], [1.279, 4.153, 10.919], [6.213, 0.857, 6.122], [5.371, 1.559, 10.532], [9.914, 5.07, 0.888], [5.58, 8.598, 2.362], [9.426, 7.459, 2.223], [2.251, 4.632, 2.899], [10.38, 9.436, 7.037], [3.947, 5.076, 5.187], [6.961, 9.415, 10.013], [1.076, 10.6, 5.763], [7.393, 8.799, 5.41], [6.102, 2.757, 1.763], [3.444, 0.759, 5.079], [4.982, 4.161, 10.705], [10.256, 6.822, 7.808], [10.787, 5.425, 3.329], [8.551, 6.743, 4.915], [8.515, 1.94, 3.828], [8.178, 0.771, 10.589], [9.978, 2.657, 10.796], [1.535, 8.13, 7.966], [3.151, 9.198, 5.286], [6.94, 10.898, 8.21], [0.757, 8.209, 10.415], [3.355, 1.032, 9.522], [8.038, 7.254, 7.142], [8.06, 4.651, 3.891], [8.681, 2.484, 8.507], [4.207, 6.977, 3.241], [6.484, 10.622, 1.392], [0.679, 3.239, 4.634], [3.131, 10.884, 7.469], [0.322, 9.106, 1.586], [0.196, 3.102, 2.117], [4.591, 4.671, 2.74], [4.387, 9.771, 0.605], [2.288, 2.966, 6.761], [4.048, 7.426, 0.916], [3.857, 2.196, 3.068], [4.599, 10.638, 2.913], [0.82, 6.832, 1.347], [6.065, 3.027, 4.338], [10.625, 3.502, 7.031]], "Si": [[7.741, 3.149, 4.484], [9.064, 3.544, 7.343], [1.819, 8.841, 9.383], [5.219, 5.609, 6.085], [2.709, 10.567, 5.949], [8.587, 2.242, 10.111], [7.554, 10.377, 0.216], [3.426, 5.553, 3.7], [1.039, 3.714, 6.226], [5.149, 3.175, 2.985], [0.758, 4.108, 3.27], [3.414, 0.653, 3.406], [9.701, 9.091, 2.097], [5.899, 2.949, 0.185], [0.151, 8.009, 7.135], [10.382, 6.187, 1.957], [10.893, 3.746, 0.572]]}}, "structure_relaxed_by_dft": {"cubic_cell_side_angstrom": 10.917, "positions_angstrom": {"B": [[4.569, 1.379, 9.323], [1.359, 6.391, 5.286], [8.957, 6.293, 7.589], [6.391, 9.611, 8.711], [10.599, 10.501, 6.211], [2.528, 0.261, 8.702], [6.074, 0.693, 7.359], [0.63, 7.979, 0.768], [5.146, 7.521, 7.995], [7.921, 7.652, 5.895], [3.913, 8.674, 0.194], [4.691, 7.626, 2.16], [7.666, 5.781, 4.573], [5.304, 9.962, 1.839]], "Ca": [[7.87, 10.881, 4.808], [6.419, 5.032, 9.029], [3.134, 5.134, 0.343], [10.711, 1.107, 3.705], [5.19, 8.605, 4.848], [1.448, 8.89, 3.764], [4.431, 2.614, 6.15]], "O": [[0.59, 7.531, 5.565], [6.343, 5.981, 4.942], [9.618, 9.899, 3.4], [1.243, 5.297, 6.056], [1.976, 0.137, 2.993], [8.741, 9.414, 0.825], [7.381, 3.214, 10.378], [5.569, 4.446, 7.075], [4.812, 7.042, 6.67], [3.216, 8.602, 9.936], [5.124, 1.508, 8.064], [2.189, 6.572, 4.238], [1.478, 10.466, 9.247], [8.074, 3.257, 6.004], [8.641, 4.973, 7.9], [9.753, 0.513, 5.842], [5.154, 6.749, 9.051], [5.515, 8.868, 7.955], [1.282, 4.14, 10.806], [6.134, 0.814, 6.049], [5.33, 1.52, 10.436], [9.842, 4.971, 0.92], [5.633, 8.57, 2.369], [9.352, 7.351, 2.272], [2.298, 4.606, 2.808], [10.286, 9.36, 6.958], [3.961, 4.976, 5.109], [6.823, 9.311, 9.981], [0.992, 10.574, 5.647], [7.339, 8.763, 5.492], [6.135, 2.74, 1.697], [3.364, 0.824, 5.054], [4.989, 4.128, 10.576], [10.221, 6.76, 7.745], [10.763, 5.32, 3.35], [8.547, 6.725, 5.01], [8.529, 1.97, 3.729], [8.172, 0.691, 10.481], [9.954, 2.59, 10.7], [1.532, 8.143, 7.935], [3.112, 9.19, 5.283], [6.82, 10.783, 8.162], [0.705, 8.143, 10.358], [3.244, 1.096, 9.495], [7.946, 7.164, 7.227], [8.052, 4.688, 3.85], [8.7, 2.358, 8.387], [4.248, 6.959, 3.25], [6.51, 10.611, 1.424], [0.832, 3.165, 4.596], [2.96, 10.865, 7.449], [0.293, 9.014, 1.61], [0.264, 3.026, 2.084], [4.641, 4.677, 2.658], [4.36, 9.818, 0.716], [2.334, 2.929, 6.814], [4.012, 7.469, 0.944], [3.868, 2.2, 3.002], [4.688, 10.602, 3.027], [0.8, 6.747, 1.352], [6.076, 3.02, 4.265], [10.597, 3.447, 6.922]], "Si": [[7.743, 3.165, 4.402], [9.045, 3.466, 7.263], [1.739, 8.87, 9.361], [5.186, 5.569, 6.036], [2.62, 10.562, 5.914], [8.581, 2.159, 9.991], [7.511, 10.271, 0.208], [3.462, 5.517, 3.625], [1.113, 3.668, 6.198], [5.168, 3.17, 2.905], [0.842, 4.034, 3.229], [3.43, 0.667, 3.39], [9.601, 8.986, 2.103], [5.901, 2.909, 0.12], [0.169, 7.96, 7.08], [10.315, 6.084, 1.991], [10.856, 3.682, 0.551]]}}, "run_times": ["melt and quench on the learned potential PET-MAD-S 1.6 (with VASP's single points, to correct its pressure), 6 runs (98 to 103 atoms): 6,354 to 7,824 s each on 4 vCPUs (AMD EPYC).", "r²SCAN+rVV10 relaxation in VASP, 6 runs (98 to 103 atoms): 455 to 2,416 s each on 16 vCPUs (AMD EPYC, Intel Xeon).", "r²SCAN response to a field in VASP, 4 runs (98 to 103 atoms): 869 to 2,074 s each on 16 vCPUs (AMD EPYC, Intel Xeon).", "r²SCAN response to a field in VASP (again, by damped steps, as the Born charges had missed their sum rule), 3 runs (98 to 103 atoms): 1,035 to 2,236 s each on 16 vCPUs (AMD EPYC, Intel Xeon).", "r²SCAN+rVV10 force constants in VASP, 4 runs (98 to 103 atoms): 527 to 824 s each on 16 vCPUs (AMD EPYC, Intel Xeon).", "r²SCAN+rVV10 elastic constants in VASP, 4 runs (98 to 101 atoms): 921 to 1,327 s each on 16 vCPUs (AMD EPYC).", "HSE06 levels in VASP, 4 runs (98 to 103 atoms): 157 to 191 s each on 16 vCPUs (AMD EPYC, Intel Xeon).", "r²SCAN optical spectrum in VASP, 4 runs (98 to 103 atoms): 453 to 786 s each on 16 vCPUs (AMD EPYC, Intel Xeon).", "r²SCAN+rVV10 elastic constants in VASP, with no result, 2 runs: 1,117 to 1,319 s each on 16 vCPUs (AMD EPYC, Intel Xeon)."]}